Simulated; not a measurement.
{"formula": "Cs2RbMo3F12", "space_group": "R-3m", "property": "electric field gradients and quadrupole couplings", "method": {"name": "r²SCAN+U (U = 2.7 eV on Mo)", "program": "dft", "known_error": "In our tests on 74 crystals, none a known magnet or with a U, 83 quadrupole couplings lay typically 10% from the measured ones, but small ones can be far off, and in four salts with nearly degenerate d orbitals Fe's Mössbauer splittings were mostly 1.6 to 3 times too large."}, "notes": ["The gradients are for atoms at rest. Vzz is the tensor's principal value of largest size. A coupling is the size of eQVzz/h, for the isotope's tabulated quadrupole moment Q (Stone, IAEA, INDC(NDS)-0833, 2021). A site's number counts its element's sites in the structure's order.", "The gradients are those of the magnetic state, whose order, uneven filling of the orbitals or slight distortion can give a site a gradient or an asymmetry that the structure's symmetry forbids. Where it makes a site's atoms differ, the largest is given. An NQR line leaves out the hyperfine field of that order, which would split it.", "The remaining notes are on the crystal's structure and ground state.", "The gap in r²SCAN+U may be too narrow, but a U on Mo or W can also open a gap in a crystal that is really a metal.", "r²SCAN+U can choose the wrong magnetic order, or give one to a crystal that really has none."], "caution": "The crystal's structure or ground state is in some doubt; see the notes after the results.", "values": {"sites": {"Cs": {"Vzz_1e21_V_per_m2": -4.74, "asymmetry": 0.0, "isotope": "133Cs", "quadrupole_coupling_size_MHz": 0.393, "highest_NQR_line_MHz": 0.084}, "Rb": {"Vzz_1e21_V_per_m2": 6.08, "asymmetry": 0.0, "Vzz_axis": "along c", "isotope": "87Rb", "quadrupole_coupling_size_MHz": 19.6, "highest_NQR_line_MHz": 9.82}, "Mo": {"Vzz_1e21_V_per_m2": -12.0, "asymmetry": 0.16, "isotope": "95Mo", "quadrupole_coupling_size_MHz": 6.4, "highest_NQR_line_MHz": 1.91}, "F1": {"Vzz_1e21_V_per_m2": 9.87, "asymmetry": 0.44}, "F2": {"Vzz_1e21_V_per_m2": 7.71, "asymmetry": 0.02}}}, "structure": {"cell": {"a": 7.82, "c": 19.324}, "sites": [["Cs", "6c", 0, 0, 0.3813], ["Rb", "3a", 0, 0, 0], ["Mo", "9d", 0.5, 0, 0.5], ["F", "18h", 0.1308, 0.8692, 0.1489], ["F", "18h", 0.1448, 0.8552, 0.7298]], "relaxed_in": "r²SCAN+U (U = 2.7 eV on Mo)", "starting_structure": "a calculated one from the Alexandria database"}, "ground_state": {"method": "r²SCAN+U", "program": "dft", "energy_above_hull_meV_per_atom": 8, "magnetic_order": "ferrimagnetic", "kind_of_order_is_decided_in_this_method": false}, "notes_on_the_results": {"notes": ["The remaining notes are on the crystal's structure and ground state.", "The magnetic order is undecided, since the lowest states are too close to rank with confidence.", "The gap depends on the order: in r²SCAN+U and on the same k-points, another state, with opposed spins and no net moment, has a gap that is 0.30 eV wider."]}, "run_times": {"this_property": ["r²SCAN+U single point with electric field gradients (18 atoms, 128 k-points, spin-polarised): 35 s on 16 vCPUs (Intel Xeon)."]}}